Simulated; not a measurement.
{"material": "AlN with Ga on 12.5% of the cation sites and Gd on 12.5% of the cation sites, stress-free", "series": ["AlN with 6 X on cation sites and 6 Gd on cation sites, in a cell of 48 formula units, stress-free: the element X changes", "AlN with 6 Ga on cation sites and 6 X on cation sites, in a cell of 48 formula units, stress-free: the element X changes", "AlN with n Ga on cation sites and n Gd on cation sites, in a cell of 48 formula units, stress-free: the number n changes"], "method": "Plane-wave PAW DFT in our DFT code, with static nuclei, in a neutral periodic cell of 48 formula units, Al36Ga6Gd6N48. Structures were searched with the learned potential PET-MAD, which also proposed the steps, and relaxed on r²SCAN+rVV10's forces at the k-point (¼, ¼, ¼). Values in r²SCAN, PBEsol and LDA are each relaxed again in that functional, on its own lattice, and HSE06's are single points on the r²SCAN+rVV10 structures. Energies, gaps and charges are taken on four k-points that include Γ, after a search for lower electronic states, which also tries spin in the main method, and in the others if the gap is narrow. A gap is between the last filled and the first empty level there, a defect's included. The smooth cutoff is centred at 570 eV, or 510 eV in HSE06. The cell's size and c/a are free, and it keeps its hexagonal shape. The cations are in one fixed quasi-random arrangement. The 4f shell of Gd is held in the core. Coordinations are Hoppe's effective ones, with their weighted bond lengths. The dopants' and vacancies' sites aren't searched again in the reversed state, so it can differ in energy. Uniform reversal is a climbing elastic band on which the columns of atoms along c are held in step. The atoms are otherwise free. A barrier is its top over the starting state. That top wasn't tested for a second unstable direction, so a lower way may lie beside it. The polarisation is half the charge that a reversal moves along c, by Berry phases. Those phases, and the images' and the reversed state's energies, are at (¼, ¼, ¼). The steepest slope is the field along c at which the band's own path would run downhill throughout. Nothing is relaxed in a field, so it only estimates the intrinsic coercive field. Real films switch by nuclei and moving walls, at lower fields. The free path holds no atoms, and its barrier depends on the cell's size. It was searched with PET-MAD, on which its way between the saddles rests. The other methods have only the saddle that is highest in the main one.", "known_errors": ["The checks against measurements give mean differences, for r²SCAN+rVV10 unless another method is named. Our marks were set beforehand. A value's is in brackets, and changes between compositions or stresses have to be within 50% of their size, with 80% going the right way.", "The polarisation, against the remanent one of AlScN, AlBN, AlYN, AlGdN, GaScN and ZnMgO films: 7% off on 15 values (mark 10%); the changes are 37% off; 6 of 6 go the right way. This met our marks.", "The steepest slope of a uniform reversal's energy against its polarisation, in stress-free cells, against alloy films' coercive fields: 4.0 times as large on 9 values (mark 50%). This missed our marks. In clamped AlScN it's 6 times. Films switch by nuclei and moving walls.", "That slope's relative changes, against those of coercive fields: the changes are 39% off; 12 of 14 go the right way. This met our marks.", "Barriers have no measured values. Other dopants weren't checked, nor the effects of vacancies.", "VASP's r²SCAN+rVV10 differs by 1% on 6 barriers (of 228 meV per formula unit on average).", "In undoped crystals, on 24 barriers (of 409 meV per formula unit on average), the differences from the RPA are 3% for r²SCAN+rVV10, 4% for r²SCAN, 8% for PBEsol, 4% for LDA and 2% for HSE06.", "The free path is searched twice, the second time harder, and the lower sound one is kept. ", "Our DFT code warns that the Berry phases' mesh is coarse, but 2×2×4 k-points changed 7 polarisations by 0.2% at most.", "Another quasi-random arrangement of the dopants changed 12 uniform barriers by 4% on average, and 19 meV per formula unit at most."], "starting_state": {"r²SCAN+rVV10": {"a_A": 3.203, "c_A": 5.109, "c_over_a": 1.595, "mean_u": 0.3827, "least_and_most_buckling_of_a_column_A": [0.43, 0.68], "volume_per_cation_site_A3": 22.7, "by_element": {"Al": {"coordination": 4.0, "bond_A": 1.904, "bader_charge_e": 2.49}, "Gd": {"coordination": 4.0, "bond_A": 2.215, "bader_charge_e": 1.85}, "Ga": {"coordination": 4.0, "bond_A": 1.968, "bader_charge_e": 1.63}, "N": {"coordination": 3.7, "bond_A": 1.922, "bader_charge_e": -2.3}}}, "gap_eV": {"r²SCAN+rVV10": 3.52, "HSE06": 4.3}}, "uniform_reversal": {"by the layered hexagonal structure": {"motion": "Each buckled layer flattens, and buckles the other way.", "barrier_meV_per_formula_unit": {"r²SCAN+rVV10": 266.3, "r²SCAN": 275.2, "PBEsol": 224.2, "LDA": 226.5, "HSE06": 263.4}, "polarisation_uC_per_cm2": {"r²SCAN+rVV10": 125.6, "r²SCAN": 125.3, "PBEsol": 124.7, "LDA": 126.7}, "steepest_slope_as_a_field_there_and_back_MV_per_cm": {"r²SCAN+rVV10": [30.6, 31.1], "r²SCAN": [31.3, 31.7], "PBEsol": [26.3, 26.7], "LDA": [27.0, 27.4]}, "reversed_state's_energy_meV_per_formula_unit": {"r²SCAN+rVV10": -1.1, "r²SCAN": -1.2, "PBEsol": -1.2, "LDA": -1.1}, "r²SCAN+rVV10": {"anions'_mean_travel_against_the_cations_A": 1.196, "effective_charge_of_an_anion_over_that_travel_e": -2.97, "images": {"charge_switched_uC_per_cm2": [0.0, 7.0, 17.6, 32.9, 55.2, 86.6, 126.4, 166.6, 197.2, 218.6, 233.4, 243.9, 251.1], "energy_meV_per_formula_unit": [0.0, 14.8, 58.4, 122.4, 193.3, 248.0, 266.3, 246.7, 191.0, 121.7, 59.0, 14.7, -1.1], "largest_force_left_eV_per_A": 0.03}}, "top": {"r²SCAN+rVV10": {"a_A": 3.389, "c_A": 4.372, "c_over_a": 1.29, "mean_u": 0.5005, "least_and_most_buckling_of_a_column_A": [-0.01, 0.01], "volume_per_cation_site_A3": 21.74, "by_element": {"Al": {"coordination": 4.3, "bond_A": 1.95, "bader_charge_e": 2.51}, "Gd": {"coordination": 4.7, "bond_A": 2.241, "bader_charge_e": 1.86}, "Ga": {"coordination": 4.4, "bond_A": 2.02, "bader_charge_e": 1.67}, "N": {"coordination": 4.1, "bond_A": 1.972, "bader_charge_e": -2.32}}}, "gap_eV": {"r²SCAN+rVV10": 2.64, "HSE06": 3.37}}}}, "lowest_free_path_found": {"search": "PET-MAD relaxed 10 paths, towards 1 reversed state. The one that was kept, by its r²SCAN+rVV10 top, began as the route by the layered hexagonal structure, taken by single columns. It has 22 high summits in PET-MAD, of which r²SCAN+rVV10 refined 3.", "barrier_meV_per_formula_unit": {"r²SCAN+rVV10": 69.1, "r²SCAN": 64.1, "PBEsol": 69.0, "LDA": 73.3, "HSE06": 62.7}, "r²SCAN+rVV10": {"barrier_eV_per_cell": 3.32, "barrier_over_the_lowest_uniform_one": 0.26, "columns_at_the_top": {"under a fifth of the way": 9, "on their way": 1, "over four fifths of the way": 14}}, "top": {"r²SCAN+rVV10": {"a_A": 3.209, "c_A": 5.209, "c_over_a": 1.623, "mean_u": 0.5255, "least_and_most_buckling_of_a_column_A": [-0.73, 0.73], "volume_per_cation_site_A3": 23.23, "by_element": {"Al": {"coordination": 3.9, "bond_A": 1.896, "bader_charge_e": 2.49}, "Gd": {"coordination": 4.1, "bond_A": 2.238, "bader_charge_e": 1.89}, "Ga": {"coordination": 3.9, "bond_A": 1.965, "bader_charge_e": 1.63}, "N": {"coordination": 3.6, "bond_A": 1.914, "bader_charge_e": -2.31}}}, "gap_eV": {"r²SCAN+rVV10": 3.16, "HSE06": 3.93}}}, "changes": {"from": "AlN, stress-free", "the barrier to uniform reversal by the layered hexagonal structure, in meV per formula unit": {"r²SCAN+rVV10": 40.1, "r²SCAN": 40.4, "PBEsol": 29.7, "LDA": 32.4, "HSE06": 39.8, "methods_agree_on_the_sign": "yes"}, "the barrier on the lowest free path found, in meV per formula unit": {"r²SCAN+rVV10": -25.9, "r²SCAN": -27.3, "PBEsol": -23.5, "LDA": -22.7, "HSE06": -29.3, "methods_agree_on_the_sign": "yes"}, "the polarisation that reverses by the layered hexagonal structure, in μC/cm²": {"r²SCAN+rVV10": -9.4, "r²SCAN": -9.4, "PBEsol": -9.1, "LDA": -9.3, "methods_agree_on_the_sign": "yes"}}, "r²SCAN+rVV10_structure_at_the_top_by_the_layered_hexagonal_structure": {"cell_A": [[10.167, 0.0, 0.0], [0.0, 11.74, 0.0], [0.0, 0.0, 8.744]], "fractional_positions": {"Al": "0.9951 0.0072 0.9675; 0.1553 0.2462 0.9720; 0.9972 0.1622 0.2235; 0.1646 0.4099 0.2087; 0.9955 0.0037 0.4744; 0.1563 0.2467 0.4696; 0.9986 0.1648 0.7175; 0.1599 0.4089 0.7324; 0.9982 0.4995 0.9543; 0.0027 0.6722 0.2359; 0.1612 0.9281 0.2321; 0.0004 0.4988 0.4861; 0.1611 0.7617 0.4771; 0.9949 0.6660 0.7074; 0.1619 0.9271 0.7111; 0.3245 0.1686 0.2289; 0.5023 0.4022 0.2224; 0.5069 0.2409 0.4699; 0.3386 0.4915 0.9649; 0.5043 0.7574 0.9505; 0.4984 0.9308 0.2243; 0.5003 0.7632 0.4891; 0.5009 0.9263 0.7174; 0.8373 0.2437 0.9579; 0.6741 0.1558 0.2338; 0.6713 0.9960 0.4727; 0.8352 0.2457 0.4814; 0.6746 0.1575 0.7067; 0.8352 0.4137 0.7189; 0.6682 0.5046 0.9508; 0.8339 0.7511 0.9571; 0.8404 0.9193 0.2266; 0.6708 0.4983 0.4878; 0.8370 0.7541 0.4825; 0.6688 0.6722 0.7175; 0.8359 0.9180 0.7149", "Gd": "0.1578 0.7547 0.9655; 0.5051 0.2409 0.9680; 0.3323 0.6641 0.2216; 0.3321 0.4914 0.4784; 0.8408 0.4138 0.2196; 0.6679 0.6740 0.2214", "Ga": "0.3279 0.0042 0.9723; 0.3321 0.0046 0.4703; 0.3259 0.1667 0.7147; 0.5068 0.4102 0.7190; 0.3345 0.6708 0.7209; 0.6752 0.9923 0.9690", "N": "0.9984 0.0042 0.2238; 0.1548 0.2481 0.2208; 0.9974 0.1640 0.4765; 0.1439 0.4031 0.4757; 0.9957 0.0030 0.7188; 0.1597 0.2470 0.7220; 0.9960 0.1673 0.9653; 0.1593 0.4116 0.9642; 0.0281 0.5160 0.2208; 0.1501 0.7681 0.2415; 0.9985 0.6644 0.4812; 0.1595 0.9263 0.4757; 0.0014 0.5001 0.7206; 0.1559 0.7594 0.7042; 0.9761 0.6555 0.9637; 0.1584 0.9388 0.9685; 0.3299 0.0047 0.2272; 0.5057 0.2375 0.2374; 0.3269 0.1749 0.4617; 0.5242 0.4019 0.4759; 0.3309 0.0008 0.7164; 0.5046 0.2369 0.7008; 0.3099 0.1648 0.9821; 0.5091 0.4278 0.9637; 0.3356 0.4669 0.2021; 0.4948 0.7781 0.2201; 0.3339 0.6876 0.4885; 0.5030 0.9243 0.4781; 0.3278 0.4896 0.7384; 0.5059 0.7616 0.7206; 0.3534 0.6590 0.9547; 0.4991 0.9224 0.9639; 0.6705 0.9952 0.2308; 0.8339 0.2288 0.2261; 0.6739 0.1594 0.4746; 0.8356 0.4162 0.4891; 0.6714 0.9960 0.7116; 0.8339 0.2470 0.7137; 0.6926 0.1514 0.9662; 0.8332 0.4114 0.9499; 0.6478 0.4902 0.2205; 0.8557 0.7624 0.2278; 0.6651 0.6698 0.4900; 0.8368 0.9173 0.4744; 0.6725 0.5041 0.7193; 0.8352 0.7541 0.7125; 0.6687 0.6729 0.9496; 0.8416 0.9117 0.9677"}}, "run_times": ["one route's r²SCAN+rVV10 relaxations and elastic bands in our DFT code, with starts and steps from PET-MAD (96 atoms): 750 s on 8 vCPUs (AMD EPYC 9755).", "a search for paths with PET-MAD, and its r²SCAN+rVV10 saddles in our DFT code, 2 runs (96 atoms): 3,102 to 6,909 s each on 16 vCPUs (AMD EPYC 9755).", "r²SCAN+rVV10 single points in our DFT code, with a search for lower electronic states and Bader charges (96 atoms): 782 s on 8 vCPUs (AMD EPYC 9755).", "the phases, bands and saddle relaxed again in r²SCAN, in our DFT code, with steps from PET-MAD (96 atoms): 407 s on 8 vCPUs (AMD EPYC 9755).", "r²SCAN single points in our DFT code, with a search for lower electronic states (96 atoms): 249 s on 8 vCPUs (AMD EPYC 9755).", "the phases, bands and saddle relaxed again in PBEsol, in our DFT code, with steps from PET-MAD (96 atoms): 658 s on 8 vCPUs (AMD EPYC 9755).", "PBEsol single points in our DFT code, with a search for lower electronic states (96 atoms): 222 s on 8 vCPUs (AMD EPYC 9755).", "the phases, bands and saddle relaxed again in LDA, in our DFT code, with steps from PET-MAD (96 atoms): 294 s on 8 vCPUs (AMD EPYC 9755).", "LDA single points in our DFT code, with a search for lower electronic states (96 atoms): 189 s on 8 vCPUs (AMD EPYC 9755).", "HSE06 single points in our DFT code, with a search for lower electronic states (96 atoms): 36 s on one H100.", "r²SCAN+rVV10 single points in our DFT code, with a search for lower electronic states and Berry phases (96 atoms): 370 s on 8 vCPUs (AMD EPYC 9755).", "r²SCAN single points in our DFT code, with a search for lower electronic states and Berry phases (96 atoms): 472 s on 8 vCPUs (AMD EPYC 9755).", "PBEsol single points in our DFT code, with a search for lower electronic states and Berry phases (96 atoms): 324 s on 8 vCPUs (AMD EPYC 9755).", "LDA single points in our DFT code, with a search for lower electronic states and Berry phases (96 atoms): 257 s on 8 vCPUs (AMD EPYC 9755)."]}